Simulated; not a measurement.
{"formula": "Nb2MoRu", "space_group": "P4/mmm", "property": "orbital make-up of the electronic states", "method": {"name": "r²SCAN, with Löwdin's projections of the states", "program": "our DFT code", "known_error": "In our tests on 61 crystals, our DFT code and VASP agreed within 0.05 eV on a centre and 1 point on a share nine times in ten, but another choice of orbitals often changes a share by 10 to 60% of itself, and typically moves a centre by 0.1 eV, or by 0.3 for an early metal's d and 0.7 for a metal's p."}, "notes": ["Our DFT code projects the states on free atoms' orbitals, made orthogonal by Löwdin's method, and our own script averages over energy, so counts and shares are approximate.", "A shell's centre is the mean energy of the middle 80% of its filled states, over all its element's atoms, and its marks are the means around their 10% and 90% points. Its count includes its share of the bonds, so a formally empty shell has one too.", "Energies are from the Fermi level, and states are counted down to −12 eV, or −17 for Nb 4d and Mo 4d. A shell may have gaps between its marks, so its centre is a mean and needn't be a level. Weight in a distant band can pull a mark far out, and the centre too.", "Densities of states are of both spins, and are converged to about 5%, except beside narrow peaks and in dips. Those at the Fermi level are averaged over about 0.1 eV, so beside a steep edge they take in its tail.", "The rest of the states lies in shells that aren't named, such as most elements' outer s, or in no orbital, as between the atoms. Most metals' empty p shells aren't projected on, so their neighbours' counts and shares take in part of that weight."], "structure": {"cell": {"a": 3.192, "c": 6.371}, "sites": [["Nb", "2g", 0, 0, 0.2473], ["Mo", "1c", 0.5, 0.5, 0], ["Ru", "1d", 0.5, 0.5, 0.5]], "relaxed_in": "r²SCAN", "starting_structure": "a calculated one from the Open Quantum Materials Database"}, "values": {"filled_shells": {"Nb 4d": {"electrons_per_atom": 4.1, "centre_eV": -2.87, "lower_mark_eV": -4.6, "upper_mark_eV": -1.0}, "Mo 4d": {"electrons_per_atom": 5.3, "centre_eV": -2.41, "lower_mark_eV": -4.3, "upper_mark_eV": -0.8}, "Ru 4d": {"electrons_per_atom": 7.3, "centre_eV": -3.15, "lower_mark_eV": -4.6, "upper_mark_eV": -1.3}}, "states_at_the_fermi_level_per_eV_per_atom": 0.36, "mean_states_per_eV_per_atom_in_ranges_from_the_fermi_level": {"−1.5 to 0 eV": 0.7, "−0.3 to 0 eV": 0.3, "0 to 0.3 eV": 0.53, "0 to 1.5 eV": 1.02}, "shares_at_the_fermi_level_percent": {"Nb 4d": 41, "Ru 4d": 26, "Mo 4d": 18, "the rest": 15}, "states_at_the_fermi_level_per_eV_per_atom_of_its_element": {"Nb 4d": 0.3, "Mo 4d": 0.26, "Ru 4d": 0.38}}, "ground_state": {"method": "r²SCAN", "program": "our DFT code", "energy_above_hull_meV_per_atom": 14, "magnetic_order": "none"}, "notes_on_the_results": {"notes": ["Within 1.5 eV of the Fermi level the density of states, per eV and atom and averaged over about 0.1 eV, is highest (1.61) at +1.30 eV. Within 1.5 eV of the Fermi level it is lowest (0.30) at −0.10 eV.", "The remaining notes are on the crystal's structure and ground state.", "The crystal lies 14 meV per atom above another structure of this formula, one from the Materials Project in space group Fm-3m."]}, "run_times": {"this_property": ["Our DFT code, r²SCAN single point with density of states (4 atoms, 726 k-points, 4,851-point k-mesh for the density of states): 42 s on 4 vCPUs (Intel Xeon)."]}}